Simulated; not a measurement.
{"formula": "LuAgSe2", "space_group": "P2_12_12_1", "property": "phonon spectrum", "method": {"name": "harmonic phonons by finite displacements in r²SCAN", "program": "The DFT code for the forces and phonopy 4.13 for the dynamical matrices, with our own scripts for the force constants, their interpolation and the sums", "known_error": "In our tests of r²SCAN on insulators without moments, the highest optical frequency at Γ, without any longitudinal shift, was typically 1.3% from the measured one (91 crystals) and the entropy at 298 K 1.2% (62), with nine in ten within about 6 and 4%, but one soft polar mode was 30% too low. Those tests had phonopy's usual interpolation, and not this one, which hasn't been tested against measurement. It's least sure for the softest sound waves, which it can make too stiff or too soft, and so for the displacements, above all in layers, chains or molecules."}, "notes": ["The force constants are from frozen waves at 8 distinct wavevectors, on a superlattice that is at least 8 Å across.", "The LO–TO splitting is from Born charges and ε∞ found by perturbation theory with r²SCAN.", "The optical frequencies at Γ are without the shift of the longitudinal modes.", "On a superlattice under 10 Å across the displacements may be off by 5% or more, since it has few of the long waves on which they rest.", "The sums over the modes are given whether or not the crystal survives to each temperature, and leave out anharmonicity and thermal expansion.", "An instability between the calculated wavevectors could be missed, as could a weak one to a uniform strain.", "The Debye temperature is that of a Debye spectrum with the same mean frequency, and can lie far from the usual one, which rests on the sound waves.", "Wavevectors q are in the reciprocal axes of the conventional cell.", "The remaining notes are on the crystal's structure and ground state.", "r²SCAN puts Cu's and Ag's filled d levels too high, so such a compound's gap is typically 0.6 to 1.1 eV too narrow, and can close."], "values": {"has_imaginary_modes": false, "highest_frequency_cm-1": 207, "optical_frequencies_at_gamma_cm-1": [26, 31, 39, 40, 45, 47, 50, 50, 58, 58, 58, 71, 72, 73, 75, 80, 86, 87, 96, 101, 113, 123, 123, 127, 127, 129, 134, 136, 138, 146, 146, 147, 149, 157, 158, 163, 167, 169, 175, 175, 176, 181, 195, 197, 205], "highest_longitudinal_frequency_at_gamma_cm-1": 207, "frequencies_at_zone_boundary_cm-1": {"q = (0, 0, 1/2)": [21, 21, 23, 23, 32, 32, 43, 43, 49, 49, 54, 54, 57, 57, 67, 67, 73, 73, 78, 78, 95, 95, 111, 111, 122, 122, 128, 128, 136, 136, 138, 138, 147, 147, 152, 152, 159, 159, 166, 166, 174, 174, 179, 179, 194, 194, 205, 205], "q = (1/2, 0, 1/2)": [27, 27, 43, 43, 47, 47, 54, 54, 57, 57, 61, 61, 72, 72, 72, 72, 80, 80, 81, 81, 115, 115, 116, 116, 133, 133, 135, 135, 139, 139, 143, 143, 153, 153, 153, 153, 158, 158, 163, 163, 170, 170, 174, 174, 183, 183, 187, 187], "q = (1/2, 0, 0)": [27, 27, 42, 42, 47, 47, 56, 56, 58, 58, 62, 62, 63, 63, 71, 71, 81, 81, 89, 89, 108, 108, 118, 118, 130, 130, 134, 134, 140, 140, 146, 146, 152, 152, 154, 154, 158, 158, 164, 164, 165, 165, 176, 176, 183, 183, 187, 187], "q = (0, 1/2, 1/2)": [28, 28, 33, 33, 37, 37, 44, 44, 49, 49, 53, 53, 58, 58, 62, 62, 87, 87, 90, 90, 90, 90, 110, 110, 130, 130, 132, 132, 135, 135, 138, 138, 143, 143, 143, 143, 161, 161, 164, 164, 170, 170, 181, 181, 192, 192, 198, 198], "q = (1/2, 1/2, 0)": [31, 31, 32, 32, 51, 51, 55, 55, 56, 56, 57, 57, 67, 67, 72, 72, 76, 76, 89, 89, 110, 110, 114, 114, 130, 130, 132, 132, 136, 136, 139, 139, 151, 151, 153, 153, 157, 157, 164, 164, 172, 172, 174, 174, 185, 185, 187, 187], "q = (1/2, 1/2, 1/2)": [32, 32, 32, 32, 50, 50, 50, 50, 59, 59, 59, 59, 72, 72, 72, 72, 79, 79, 79, 79, 114, 114, 114, 114, 128, 128, 128, 128, 140, 140, 140, 140, 153, 153, 153, 153, 158, 158, 158, 158, 173, 173, 173, 173, 186, 186, 186, 186], "q = (0, 1/2, 0)": [33, 33, 35, 35, 36, 36, 44, 44, 45, 45, 50, 50, 59, 59, 72, 72, 78, 78, 82, 82, 98, 98, 110, 110, 129, 129, 132, 132, 136, 136, 140, 140, 143, 143, 144, 144, 160, 160, 164, 164, 169, 169, 180, 180, 196, 196, 196, 196]}, "dispersion_cm-1": {"(ζ, 0, 0)": {"ζ = 0": [0, 0, 0, 26, 31, 39, 40, 45, 47, 50, 51, 58, 58, 58, 71, 72, 73, 75, 79, 86, 87, 97, 101, 113, 123, 123, 127, 129, 134, 136, 139, 146, 146, 147, 149, 156, 157, 163, 167, 167, 175, 175, 176, 181, 191, 195, 197, 207], "ζ = 1/4*": [28, 29, 32, 37, 42, 44, 46, 51, 52, 56, 62, 65, 67, 69, 74, 75, 78, 79, 83, 89, 99, 101, 102, 110, 124, 128, 131, 133, 136, 137, 144, 146, 148, 149, 154, 155, 157, 162, 162, 164, 170, 173, 178, 178, 185, 188, 191, 196], "ζ = 1/2": [27, 27, 42, 42, 47, 47, 56, 56, 58, 58, 62, 62, 63, 63, 71, 71, 81, 81, 89, 89, 108, 108, 118, 118, 130, 130, 134, 134, 140, 140, 146, 146, 152, 152, 154, 154, 158, 158, 164, 164, 165, 165, 176, 176, 183, 183, 187, 187]}, "(0, ζ, 0)": {"ζ = 0": [0, 0, 0, 26, 31, 39, 40, 45, 47, 50, 50, 58, 58, 58, 71, 72, 73, 75, 80, 87, 87, 96, 101, 113, 123, 123, 127, 127, 129, 134, 138, 139, 146, 146, 148, 157, 157, 163, 167, 169, 170, 175, 176, 181, 195, 197, 201, 205], "ζ = 1/4*": [20, 23, 29, 32, 35, 38, 43, 46, 46, 48, 51, 54, 56, 57, 63, 69, 72, 78, 86, 93, 94, 98, 101, 113, 126, 128, 128, 130, 131, 135, 138, 138, 144, 144, 147, 152, 158, 160, 164, 168, 169, 174, 179, 180, 195, 197, 199, 199], "ζ = 1/2": [33, 33, 35, 35, 36, 36, 44, 44, 45, 45, 50, 50, 59, 59, 72, 72, 78, 78, 82, 82, 98, 98, 110, 110, 129, 129, 132, 132, 136, 136, 140, 140, 143, 143, 144, 144, 160, 160, 164, 164, 169, 169, 180, 180, 196, 196, 196, 196]}, "(0, 0, ζ)": {"ζ = 0": [0, 0, 0, 26, 31, 39, 40, 45, 47, 50, 50, 58, 58, 58, 71, 72, 74, 75, 79, 86, 87, 96, 101, 113, 123, 123, 127, 129, 134, 136, 139, 140, 146, 147, 149, 157, 157, 160, 163, 169, 175, 175, 176, 181, 194, 195, 205, 205], "ζ = 1/4*": [12, 12, 22, 26, 31, 33, 37, 46, 48, 50, 55, 56, 56, 61, 67, 72, 72, 75, 75, 80, 94, 99, 102, 114, 122, 122, 128, 128, 134, 137, 138, 140, 146, 148, 149, 155, 158, 160, 164, 168, 174, 175, 177, 181, 194, 195, 205, 205], "ζ = 1/2": [21, 21, 23, 23, 32, 32, 43, 43, 49, 49, 54, 54, 57, 57, 67, 67, 73, 73, 78, 78, 95, 95, 111, 111, 122, 122, 128, 128, 136, 136, 138, 138, 147, 147, 152, 152, 159, 159, 166, 166, 174, 174, 179, 179, 194, 194, 205, 205]}}, "density_of_states": {"bin_width_cm-1": 20, "percent_of_modes": [0, 9, 14, 12, 8, 6, 14, 15, 13, 8, 0]}, "mean_frequency_cm-1": 111, "mean_frequency_by_element_cm-1": {"Ag": 68, "Lu": 93, "Se": 142}, "debye_temperature_of_the_mean_frequency_K": 213, "widest_gap_cm-1": 0, "zero_point_energy_meV_per_atom": 20.7, "vibrational_free_energy_meV_per_atom": {"50 K": 19, "100 K": 12, "200 K": -17, "298 K": -58, "600 K": -226, "1000 K": -509}, "vibrational_entropy_J_per_K_mol_atoms": {"50 K": 8.3, "100 K": 19.6, "200 K": 34.8, "298 K": 44.3, "600 K": 61.5, "1000 K": 74.2}, "isochoric_heat_capacity_J_per_K_mol_atoms": {"50 K": 12.2, "100 K": 19.8, "200 K": 23.4, "298 K": 24.2, "600 K": 24.8, "1000 K": 24.9}, "isochoric_specific_heat_at_298_K_J_per_g_K": 0.22, "mean_on_site_force_constant_N_per_m": {"Ag": 38, "Lu": 107, "Se": 102}, "rms_displacement_along_one_axis_at_298_K_Å": {"Ag": 0.171, "Lu": 0.098, "Se": 0.1}, "rms_displacement_along_one_axis_at_0_K_Å": {"Ag": 0.055, "Lu": 0.036, "Se": 0.043}, "rms_displacement_by_axis_at_298_K_Å": {"Ag": {"a": 0.223, "b": 0.131, "c": 0.143}, "Lu": {"a": 0.093, "b": 0.103, "c": 0.097}, "Se": {"a": 0.098, "b": 0.102, "c": 0.1}}}, "structure": {"cell": {"a": 4.143, "b": 6.815, "c": 13.558}, "sites": [["Ag", "4a", 0.013, 0.2081, 0.377], ["Lu", "4a", 0.2283, 0.7109, 0.3711], ["Se", "4a", 0.2274, 0.585, 0.7261], ["Se", "4a", 0.2323, 0.9827, 0.528]], "relaxed_in": "r²SCAN", "starting_structure": "a calculated one from the Materials Project"}, "ground_state": {"method": "r²SCAN", "program": "dft", "energy_above_hull_meV_per_atom": 6, "magnetic_order": "none"}, "notes_on_the_results": {"notes": ["For the interpolation, each force constant, apart from the dipoles' part, which is summed by Ewald's method, is shared among its pair's periodic images, with weights that fall as the seventh power of their distance, and the shares are then adjusted to meet Born and Huang's conditions of rotational invariance and zero stress. That leaves the modes at the superlattice's own wavevectors as they were calculated.", "The zone's boundary is listed only where a wave doubles the cell. The softest mode there has 44% of its kinetic energy on Ag, 29% on Lu and 27% on Se. Ag moves furthest.", "The spectrum has no gap wider than 6 cm⁻¹.", "The dispersion's lines are in the reciprocal axes of the conventional cell, and run from Γ up to the wave that doubles the primitive cell. A point with * is interpolated, which is least sure for the lowest branches, and can make a real mode imaginary, or an imaginary one real. At ζ = 0 the longitudinal modes have their shift for that direction. On a superlattice under 10 Å across, a low mode with * can be off by half or more, as one was in our test of HfVGe."]}, "run_times": {"this_property": ["r²SCAN single point (16 atoms, 64 k-points): 70 s on 4 vCPUs (Intel Xeon).", "r²SCAN single point, 108 runs: from 12 s (16 atoms, 64 k-points) to 2.2 min (32 atoms, 32 k-points) on 16 vCPUs, summing to 93 min.", "r²SCAN DFPT permittivity and Born charges with their ground state (16 atoms, 48 k-points, further k-points of its own for the field's response): 2.4 min on 16 vCPUs (Intel Xeon).", "phonopy, phonon spectrum and thermal properties from given force constants (16 atoms): 3 s on 4 vCPUs (AMD EPYC).", "phonopy, phonon spectrum and thermal properties from given force constants (16 atoms): 18 s on 1 vCPU (Intel Xeon).", "phonopy, phonon density of states from given force constants (16 atoms): 4 s on 1 vCPU (Intel Xeon).", "phonopy, phonon dispersion from given force constants (16 atoms): 1 s on 1 vCPU (Intel Xeon).", "Together these used 26 vCPU-hours."]}}